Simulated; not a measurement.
{"formula": "BaFe2Se4", "space_group": "I4/m", "property": "electric field gradients and quadrupole couplings", "method": {"name": "r²SCAN", "program": "dft", "known_error": "In our tests on 74 crystals, none a known magnet or with a U, 83 quadrupole couplings lay typically 10% from the measured ones, but small ones can be far off, and in four salts with nearly degenerate d orbitals Fe's Mössbauer splittings were mostly 1.6 to 3 times too large."}, "notes": ["The gradients are for atoms at rest. Vzz is the tensor's principal value of largest size. A coupling is the size of eQVzz/h, for the isotope's tabulated quadrupole moment Q (Stone, IAEA, INDC(NDS)-0833, 2021).", "The gradients are those of the magnetic state, whose order, uneven filling of the orbitals or slight distortion can give a site a gradient or an asymmetry that the structure's symmetry forbids. Where it makes a site's atoms differ, the largest is given. An NQR line leaves out the hyperfine field of that order, which would split it.", "The remaining notes are on the crystal's structure and ground state.", "A real form can lie above another if it is made at high pressure or temperature. DFT can also misrank two forms, as r²SCAN puts rutile above anatase, and hcp Co above bcc.", "r²SCAN can choose the wrong magnetic order, or give one to a crystal that really has none."], "caution": "The crystal's structure or ground state is in some doubt; see the notes after the results.", "values": {"sites": {"Ba": {"Vzz_1e21_V_per_m2": 7.41, "asymmetry": 0.0, "Vzz_axis": "along c", "isotope": "137Ba", "quadrupole_coupling_size_MHz": 42.3, "highest_NQR_line_MHz": 21.2}, "Fe": {"Vzz_1e21_V_per_m2": -1.85, "asymmetry": 0.0}, "Se": {"Vzz_1e21_V_per_m2": -10.4, "asymmetry": 0.24}}}, "structure": {"cell": {"a": 8.091, "c": 5.58}, "sites": [["Ba", "2a", 0, 0, 0], ["Fe", "4d", 0, 0.5, 0.25], ["Se", "8h", 0.1987, 0.3761, 0]], "relaxed_in": "r²SCAN", "starting_structure": "a calculated one from the Materials Project"}, "ground_state": {"method": "r²SCAN", "program": "dft", "energy_above_hull_meV_per_atom": 14, "magnetic_order": "antiferromagnetic"}, "notes_on_the_results": {"notes": ["The remaining notes are on the crystal's structure and ground state.", "The crystal lies 14 meV per atom above another structure of this formula, one from our own calculations in space group Cccm.", "Without a U, the gap in r²SCAN of a compound with moments on an open d shell can be several times too narrow."]}, "run_times": {"this_property": ["r²SCAN single point with electric field gradients (7 atoms, 256 k-points, spin-polarised): 56 s on 4 vCPUs (AMD EPYC)."]}}